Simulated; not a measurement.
{"formula": "Zn", "space_group": "P6_3/mmc", "property": "electric field gradients and quadrupole couplings", "method": {"name": "r²SCAN", "program": "dft", "known_error": "In our tests on 74 crystals, 83 quadrupole couplings of various elements lay typically 10% from the measured ones, and within 25% four times in five, though small ones can be far off."}, "notes": ["The gradients are for atoms at rest. Vzz is the tensor's principal value of largest size. A coupling is the size of eQVzz/h, for the isotope's tabulated quadrupole moment Q (Stone, IAEA, INDC(NDS)-0833, 2021)."], "caution": "The crystal's structure or ground state is in some doubt; see the notes after the results.", "structure": {"cell": {"a": 2.623, "c": 4.812}, "sites": [["Zn", "2c", "1/3", "2/3", 0.25]], "relaxed_in": "r²SCAN", "starting_structure": "a measured one from the Crystallography Open Database"}, "values": {"sites": {"Zn": {"Vzz_1e21_V_per_m2": 4.07, "asymmetry": 0.0, "Vzz_axis": "along c", "isotope": "67Zn", "quadrupole_coupling_size_MHz": 12.0, "highest_NQR_line_MHz": 3.6}}}, "measured": ["The measured quadrupole coupling of its Zn atoms is 12.34 MHz, for ⁶⁷Zn, at 4.2 K, by Mössbauer spectroscopy, on a polycrystal (quoted by Vianden, in a table of electric field gradients in metals)."], "ground_state": {"method": "r²SCAN", "program": "dft", "energy_above_hull_meV_per_atom": 0, "magnetic_order": "none"}, "notes_on_the_results": {"notes": ["The remaining notes are on the crystal's structure and ground state.", "Its volume ends 6% smaller than in the measured structure from which it began, which is beyond the usual error."]}, "run_times": {"this_property": ["r²SCAN single point with electric field gradients, 2 runs (2 atoms): 5 s (16,337 k-points) and 11 s (40,572 k-points) on 4 vCPUs (AMD EPYC)."]}}